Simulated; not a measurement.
{"formula": "Sr2SnS4", "space_group": "Ama2", "property": "point defect", "of": {"defect": "Mn on Sn's site"}, "method": {"name": "HSE06 supercell at one k-point, with the atoms held where r²SCAN+rVV10 left them after a search in PBEsol, and corrected for its size", "program": "VASP 6.6.1, with our DFT code for the band gap and the permittivities, and pydefect 0.10.1 for the correction", "known_error": "Twelve levels of V to Ni in five semiconductors, none an oxide or halide, lay 0.2 eV too near the valence band on average and up to 0.75."}, "notes": ["Charges from +3 to −3 were calculated, in a supercell of 56 atoms whose images lie 12.3 Å apart. There, at one mean-value k-point, away from Γ, VASP relaxed 44 defect structures with PBEsol, and then, with r²SCAN+rVV10, the best at each charge that the defect held. A relaxation stops, often at its first step in the second functional, once it is predicted to gain under 4 meV more in the first or 8 meV in the second, and that gain is counted. One that runs out of steps may have up to 50 meV left. The size correction (after Kumagai and Oba) uses a static permittivity of 10.5 to 11.2 by axis.", "Only the nearest neighbours are listed, so longer bonds may be left out.", "The remaining notes are on the crystal's structure and ground state.", "The gap in r²SCAN+rVV10 is typically 20 to 30% too narrow, by our tests."], "caution": "Some of these results are doubtful; see the notes after them.", "values": {"host_band_gap_eV": 3.61, "stable_charges": [1, 0, -1, -2], "transition_levels": [{"charges": "+1/0", "above_valence_band_eV": 0.95, "below_conduction_band_eV": 2.66}, {"charges": "0/-1", "above_valence_band_eV": 1.37, "below_conduction_band_eV": 2.23}, {"charges": "-1/-2", "above_valence_band_eV": 1.73, "below_conduction_band_eV": 1.88}]}, "structure": {"cell": {"a": 9.981, "b": 10.312, "c": 7.269}, "sites": [["Sr", "4a", 0, 0, 0], ["Sr", "4b", 0.25, 0.1912, 0.4607], ["Sn", "4b", 0.25, 0.2773, 0.9725], ["S", "4b", 0.25, 0.0701, 0.8145], ["S", "4b", 0.25, 0.4396, 0.7378], ["S", "8c", 0.0546, 0.2742, 0.1646]], "relaxed_in": "r²SCAN+rVV10", "starting_structure": "a measured one from the Crystallography Open Database"}, "ground_state": {"method": "r²SCAN+rVV10", "program": "our DFT code", "energy_above_hull_meV_per_atom": 20, "magnetic_order": "none"}, "notes_on_the_results": {"notes": ["VASP then ran HSE06 on seven of the defect's structures and on the perfect cell, with the atoms held. Those are the states that were stable in r²SCAN or might become so, with any other spin that lay lowest in PBEsol but that neither of the two could hold, and the hybrid hasn't tested any other charge. The valence-band top is the perfect cell's highest level, moved by r²SCAN's step from its k-point to the true top, and the gap of 3.6 eV is HSE06's by our DFT code. These values leave out spin–orbit coupling, which narrows the ground state's gap by 0.02 eV.", "As the Fermi level rises through the gap, the defect's charge goes from +1 to 0, then −1, then −2. (+1/0) lies 0.95 eV above the valence-band top and 2.66 eV below the conduction-band bottom. (0/−1) lies 1.37 eV above the valence-band top and 2.23 eV below the conduction-band bottom. (−1/−2) lies 1.73 eV above the valence-band top and 1.88 eV below the conduction-band bottom.", "Counting from the valence-band top, the study from r²SCAN+rVV10's energies, in the same gap, has (+1/0) at 1.36 eV; (0/−1) at 1.75 eV; (−1/−2) at 2.11 eV.", "At a charge of +1, with two unpaired electrons and 83% of the atoms' spin on one Mn, it has 4 S at 2.09 to 2.12 Å, where Sn had 4 S at 2.39 to 2.43 Å. At a charge of 0, with three unpaired electrons and 89% of the atoms' spin on one Mn, it has 4 S at 2.18 to 2.21 Å, where Sn had 4 S at 2.39 to 2.43 Å. At a charge of −1, with four unpaired electrons and 95% of the atoms' spin on one Mn, it has 4 S at 2.28 to 2.31 Å, where Sn had 4 S at 2.39 to 2.43 Å. At a charge of −2, with five unpaired electrons and 98% of the atoms' spin on one Mn, it has 4 S at 2.39 to 2.46 Å, where Sn had 4 S at 2.39 to 2.43 Å.", "In HSE06 some of the charge is in a band at a charge of +3, so that state is left out.", "At a charge of −3 at least one starting structure didn't settle, or rearranged the whole cell, and is left out. Where Mn has a partly filled d or f shell, its levels are less sure, since its structures and spins come from semilocal functionals, and a hybrid too can misplace such a shell.", "HSE06 often makes so wide a gap too narrow, by a few tenths of an eV or, in the widest, by over 2 eV, so levels may lie further from one edge or both than is given, and one just inside the true gap may be missed."]}, "run_times": {"this_property": ["Our DFT code, r²SCAN single point, 2 runs (14 atoms): 14 s (32 k-points) and 26 s (108 k-points) on 4 vCPUs (AMD EPYC).", "Our DFT code, r²SCAN single point with band energies (14 atoms, 32 k-points, bands at 55 k-points): 16 s on 16 vCPUs (AMD EPYC).", "Our DFT code, r²SCAN single point with band energies (14 atoms, 32 k-points, bands at 15 k-points): 21 s on 4 vCPUs (AMD EPYC).", "Our DFT code, HSE06 single point with band energies (14 atoms, 18 k-points, bands at 2 k-points): 54 s on 16 vCPUs (AMD EPYC).", "Our DFT code, r²SCAN single point with band energies (14 atoms, 63 k-points, bands at 4 k-points): 15 s on 4 vCPUs (AMD EPYC).", "Our DFT code, r²SCAN DFPT Γ-point phonons, permittivity and Born charges with their ground state (14 atoms, 32 k-points, further k-points of its own for the field's response): 35 s on 16 vCPUs (AMD EPYC).", "pydefect, finite-size charge corrections, 52 runs: 2 to 3 s each on 4 vCPUs, summing to 1.9 min.", "Its runs, timed or not, include those on the perfect crystal, and the semilocal search for the defect's structures."]}}